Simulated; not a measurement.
{"formula": "Rh2Se3", "space_group": "Pbcn", "property": "orbital make-up of the electronic states", "method": {"name": "r²SCAN, with Löwdin's projections of the states", "program": "our DFT code", "known_error": "In our tests on 61 crystals, our DFT code and VASP agreed within 0.05 eV on a centre and 1 point on a share nine times in ten, but another choice of orbitals often changes a share by 10 to 60% of itself, and typically moves a centre by 0.1 eV, or by 0.3 for an early metal's d and 0.7 for a metal's p."}, "notes": ["Our DFT code projects the states on free atoms' orbitals, made orthogonal by Löwdin's method, and our own script averages over energy, so counts and shares are approximate.", "A shell's centre is the mean energy of the middle 80% of its filled states, over all its element's atoms, and its marks are the means around their 10% and 90% points. Its count includes its share of the bonds, so a formally empty shell has one too.", "Energies are from the Fermi level, and states are counted down to −12 eV, or −17 for Se 4p. A shell may have gaps between its marks, so its centre is a mean and needn't be a level. Weight in a distant band can pull a mark far out, and the centre too.", "Densities of states are of both spins, and are converged to about 5%, except beside narrow peaks and in dips. Those at the Fermi level are averaged over about 0.1 eV, so beside a steep edge they take in its tail.", "The rest of the states lies in shells that aren't named, such as most elements' outer s, or in no orbital, as between the atoms. Most metals' empty p shells aren't projected on, so their neighbours' counts and shares take in part of that weight.", "These states are calculated without spin–orbit coupling, which would split Se 4p."], "caution": "The crystal's structure or ground state is in some doubt; see the notes after the results.", "values": {"filled_shells": {"Rh 4d": {"electrons_per_atom": 8.0, "centre_eV": -2.93, "lower_mark_eV": -5.5, "upper_mark_eV": -1.3}, "Se 4p": {"electrons_per_atom": 4.3, "centre_eV": -4.08, "lower_mark_eV": -6.4, "upper_mark_eV": -1.1}}, "states_at_the_fermi_level_per_eV_per_atom": 0.065, "mean_states_per_eV_per_atom_in_ranges_from_the_fermi_level": {"−1.5 to 0 eV": 0.61, "−0.3 to 0 eV": 0.12, "0 to 0.3 eV": 0.14, "0 to 1.5 eV": 0.45}, "shares_at_the_fermi_level_percent": {"Rh 4d": 48, "Se 4p": 42, "the rest": 10}, "states_at_the_fermi_level_per_eV_per_atom_of_its_element": {"Rh 4d": 0.077, "Se 4p": 0.045}}, "structure": {"cell": {"a": 8.958, "b": 6.328, "c": 6.468}, "sites": [["Rh", "8d", 0.1065, 0.248, 0.0337], ["Se", "4c", 0, 0.5472, 0.25], ["Se", "8d", 0.1515, 0.1096, 0.3949]], "relaxed_in": "r²SCAN", "starting_structure": "a calculated one from the Materials Project"}, "ground_state": {"method": "r²SCAN", "program": "our DFT code", "energy_above_hull_meV_per_atom": 0, "magnetic_order": "none"}, "notes_on_the_results": {"notes": ["Within 1.5 eV of the Fermi level the density of states, per eV and atom and averaged over about 0.1 eV, is highest (1.21) at the lower end of that range. Within 1.5 eV of the Fermi level it is lowest (0.062) at −0.05 eV.", "The remaining notes are on the crystal's structure and ground state.", "The ground state's bands, in r²SCAN, touch or overlap only slightly, and that functional can close a real gap."]}, "run_times": {"this_property": ["Our DFT code, r²SCAN single point with density of states (20 atoms, 144 k-points, 880-point k-mesh for the density of states): 89 s on 16 vCPUs (AMD EPYC)."]}}